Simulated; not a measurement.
{"formula": "Na2TiF6", "space_group": "P321", "property": "surface energy and band edges", "of": {"face": "(0 1 -1 1)", "terminations": ["F, with Na at 0.30 Å beneath it as cut", "Na, with F at 0.23 Å and 2 F at 0.32 Å beneath it as cut"]}, "method": {"name": "r²SCAN on a slab", "program": "dft"}, "notes": ["The cut breaks 10.4 Na–F (2.21 to 2.32 Å) and 1.2 Ti–F (1.87 Å) bonds per nm², for the two new faces together.", "The slab's two sides differ, so its energy and stress are their means, and any pair of numbers is in the order of the terminations.", "The slab is bare and stoichiometric. A learned potential (PET-OMat) chose its cut.", "The remaining notes are on the crystal's structure and ground state.", "The gap of a halide in r²SCAN is typically 25 to 35% too narrow, by our tests."], "caution": "Some of these results are doubtful; see the notes after them.", "values": {"mean_surface_energy_J_per_m2": null, "ionisation_energy_eV": null, "electron_affinity_eV": null}, "structure": {"cell": {"a": 9.163, "c": 5.076}, "sites": [["Na", "3e", 0.3724, 0, 0], ["Na", "3f", 0.708, 0, 0.5], ["Ti", "1a", 0, 0, 0], ["Ti", "2d", "1/3", "2/3", 0.5001], ["F", "6g", 0.0837, 0.1933, 0.7898], ["F", "6g", 0.1407, 0.5904, 0.7108], ["F", "6g", 0.2252, 0.4728, 0.2897]], "relaxed_in": "r²SCAN", "starting_structure": "a calculated one from the Materials Project", "slab": {"atoms": 135, "thickness_A": 21.4, "surface_cell": {"a": 9.16, "b": 10.48, "gamma": 115.9}}}, "ground_state": {"method": "r²SCAN", "program": "dft", "energy_above_hull_meV_per_atom": 0, "magnetic_order": "none"}, "notes_on_the_results": {"notes": ["As cut, the slab has an electric field inside, from a polar cut or from charge that passes between its sides, and it wasn't relaxed. Another termination of this face needn't have one. Such a field tilts a slab's levels, and makes its energy depend on its thickness. So its figures are unreliable, and none is given as a value."], "on_the_method": {"known_error": "None applies, since it gives no value."}}, "run_times": {"this_property": ["The learned potential PET-OMat, first guess at the structure, which DFT may not use (27 atoms): 8 s on 4 vCPUs (Intel Xeon).", "The learned potential PET-OMat, screening and relaxations of candidate slabs, 5 runs: from 81 s (at most 128 atoms, 1 face) to 9.3 min (at most 200 atoms, 3 faces) on 16 vCPUs (AMD EPYC), summing to 24 min.", "r²SCAN single point, 14 runs: from 11 s (54 atoms, 12 k-points, cell with vacuum) to 10 min (135 atoms, 36 k-points, cell with vacuum) on 16 vCPUs, summing to 26 min.", "r²SCAN single point, 4 runs (27 atoms): from 20 s to 41 s (both of those: 48 k-points) on 4 vCPUs (Intel Xeon), summing to 1.8 min.", "r²SCAN relaxation in a fixed cell, 4 runs (8 k-points, cell with vacuum): from 30 s (81 atoms, 7 steps) to 71 s (54 atoms, 7 steps) on 16 vCPUs, summing to 3.6 min.", "r²SCAN single point with band energies, 2 runs (cell with vacuum): 42 s (81 atoms, 12 k-points, bands at 18 k-points) and 85 s (135 atoms, 8 k-points, bands at 22 k-points) on 16 vCPUs (AMD EPYC).", "r²SCAN single point with band energies, 2 runs (27 atoms, bands at 1 k-point): 12 s (16 k-points) and 20 s (36 k-points) on 4 vCPUs (Intel Xeon).", "HSE06 single point with band energies (27 atoms, 16 k-points, bands at 2 k-points): 22 s on 16 vCPUs (AMD EPYC).", "HSE06 single point, 2 runs (cell with vacuum): 83 s (54 atoms, 6 k-points) and 2.0 min (81 atoms, 3 k-points) on 16 vCPUs (Intel Xeon).", "Together these used 16 vCPU-hours.", "These runs were for 5 cuts of its faces together."]}}